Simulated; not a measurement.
{"material": "amorphous Y₅₀Si₂₉Zr₂₁ oxide", "nominal_atomic_percent": {"O": 63.64, "Si": 10.55, "Y": 18.18, "Zr": 7.64}, "how_its_cells_were_made": "The learned potential PET-MAD-S 1.6 cooled 6 melts of about 99 atoms (starting temperature 3900 to 4300 K) at 85 to 96 K/ps, with its pressure corrected to DFT's, to 45% of their starting temperature, and then to 300 K in a few ps. VASP, in r²SCAN+rVV10 without spin, then relaxed each glass's atoms and volume at 0 K. Springs kept the hot anions from pairing. So fast a quench leaves more disorder than a real glass has, and the composition may really crystallise or unmix.", "cells": 6, "density": {"method": "The volume that VASP's r²SCAN+rVV10 gave after the learned potential's quench.", "known_error": "It was 4% from the measured density (root mean square) in 45 oxide glasses and dense films.", "g_per_cm3": 4.56}, "thermal_conductivity": {"method": "Calculated by the harmonic theory of Allen and Feldman, in r²SCAN+rVV10 without spin, by our plane-wave PAW DFT code. That relaxed each cell's atoms again at its volume, to 0.003 eV/Å, and found its force constants by perturbation theory, at 500 eV and Γ. They were interpolated to 4×4×4 wavevectors, with the long-ranged forces of the Born charges. A mode's diffusivity sums its couplings to the others by the heat flux, and we gave that sum's delta function a Gaussian's standard deviation of 1.1 to 1.2 meV, which is four spacings of the lower half of the modes. The modes have Bose–Einstein statistics, and the structure is frozen at every temperature. Anharmonicity, the long free paths of sound waves, any electrons' heat and a film's interfaces are left out.", "known_error": "It usually reads low, and it failed its check on films. For about 55 bulk oxide glasses at room temperature, it gave a median 0.8 of the measured value, and 0.65 to 1.1 for eight in ten. About a quarter of those were measured as diffusivities, which we multiplied by our own heat capacities. For 19 oxide and nitride films the median was 0.8 too, but that range was 0.5 to 1.6, and it predicted the changes between one laboratory's films no better than assuming none. In–Zn and In–Ga–Zn oxides read 0.45 to 0.75, and no oxide of Hf or Zr could be checked. Other temperatures are nearly unchecked, and the cold values can be much lower still, as Si₃N₄'s was at 100 K.", "numerical_tests": "In tests on three to fourteen oxide cells each, other k-points, a higher cutoff or HSE06 moved the value at 300 K by under 2%. Twice the atoms moved Al₂O₃'s by 2%, and SiO₂'s by −1 ± 8%. VASP's force constants, with our own sum, agreed within 3% in two cells.", "at_300_k_w_per_m_k": 0.808, "its_standard_error_over_the_cells": 0.01, "by_cell_at_300_k_w_per_m_k": {"1": 0.847, "2": 0.815, "3": 0.751, "4": 0.811, "5": 0.836, "6": 0.789}, "thermal_diffusivity_at_300_k_mm2_per_s": 0.356, "by_temperature_w_per_m_k": {"100 K": 0.429, "150 K": 0.582, "200 K": 0.686, "250 K": 0.758, "300 K": 0.808, "400 K": 0.872, "500 K": 0.908, "600 K": 0.93}}, "minimum_thermal_conductivity": {"method": "Cahill and Pohl's formula, for comparison, with the speeds of sound from Voigt's averages of VASP's r²SCAN+rVV10 elastic constants. For those a learned potential proposed how the ions follow a strain.", "known_error": "For about 75 oxides and nitrides, the value at 300 K was a median 1.0 times the measured one, and 0.7 to 1.6 for eight in ten. Such cells' Young's moduli average about a fifth under the measured ones, so the speeds are probably a tenth low.", "longitudinal_and_transverse_speeds_km_per_s": [5.72, 3.02], "at_300_k_w_per_m_k": 1.0, "at_high_temperature_w_per_m_k": 1.2}, "thermodynamics": {"method": "Our harmonic sums over the same r²SCAN+rVV10 modes of our DFT code, at constant volume.", "known_error": "They weren't checked against measurements. They leave out anharmonicity, expansion, the glass transition and the configurational entropy.", "heat_capacity_j_per_g_k": {"100 K": 0.201, "150 K": 0.308, "200 K": 0.39, "250 K": 0.452, "300 K": 0.498, "400 K": 0.561, "500 K": 0.598, "600 K": 0.622}, "vibrational_entropy_at_300_k_j_per_k_and_mole_of_atoms": 18.5, "zero_point_energy_mev_per_atom": 75.5}, "vibrations": {"method": "Our sums over the same harmonic r²SCAN+rVV10 modes and Allen–Feldman diffusivities of our DFT code, with the cells pooled. A participation ratio is 1 where all atoms share a mode's energy equally.", "known_error": "They weren't checked against measurements. In four cells of various glasses, VASP's wavenumbers agreed within about 5 cm⁻¹ (root mean square). So small a cell describes the lowest band poorly, and overstates a localised mode's participation ratio.", "columns": ["per cent of the modes", "their mean diffusivity in mm²/s", "per cent of the conductivity at 300 K", "their mean participation ratio at Γ", "per cent of the infrared intensity at Γ, by the Born charges of every cell"], "by_wavenumber_per_cm": {"0 to 100": [6.8, 0.743, 19.3, 0.28, 1.0], "100 to 200": [18.4, 0.462, 31.6, 0.34, 5.3], "200 to 300": [17.7, 0.324, 19.8, 0.43, 13.9], "300 to 400": [14.3, 0.244, 10.8, 0.37, 17.5], "400 to 500": [12.4, 0.253, 8.4, 0.33, 17.8], "500 to 600": [10.9, 0.261, 6.4, 0.34, 10.5], "600 to 700": [5.0, 0.217, 2.0, 0.17, 4.8], "700 to 800": [1.5, 0.048, 0.1, 0.07, 1.2], "800 to 900": [5.1, 0.067, 0.4, 0.08, 9.5], "900 to 1000": [5.7, 0.161, 0.8, 0.12, 13.1], "1000 to 1100": [2.3, 0.158, 0.3, 0.08, 5.4]}}, "dielectric_response": {"method": "Perturbation theory in r²SCAN+rVV10 by our DFT code, on a shifted 2×2×2 mesh, with the ions' part from the harmonic modes at Γ. One soft mode can dominate that part in a cell, so these are medians over every cell.", "known_error": "These weren't themselves checked against measurements. In 356 oxide cells both constants were a median 2% above those of a method in VASP, whose static constant erred by about 25% against measured oxides. That one was 1.6 to 1.8 times too high for five of nine films with much La or Zr, and only 0.4 to 0.6 of the four highest measured constants, those of Nb₂O₅, SrTa₂O₆, LaLuO₃ and a bismuth borate.", "electronic_dielectric_constant": 3.57, "static_dielectric_constant": 15.1, "mean_born_charges_e": {"O": -2.17, "Si": 3.21, "Y": 3.77, "Zr": 4.69}}, "run_times": ["r²SCAN+rVV10 relaxation, perturbation theory with a field and Allen–Feldman sums in our DFT code, 6 runs (99 atoms): 505 to 703 s each on 16 vCPUs (AMD EPYC, Intel Xeon)."]}